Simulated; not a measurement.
{"series": "Fluorite oxides, in a cell of 32 formula units, as a (101) film at 0% strain", "what_changes": "the host", "about": "These values are gathered from the members' own records, and the series may have further members that aren't given here. A pair of members is compared in the methods that have both. The methods disagree on it if two put it in opposite orders, each by more than any stated margin, and it's otherwise too close to tell if one is within that margin. Signs are counted likewise. A percentage is null where the mean size is within the margin. Agreement between methods doesn't show that they're right.", "quantities": [{"quantity": "the monoclinic (P2₁/c) phase's energy over that of the polar phase in the film's named orientation, in meV per formula unit", "methods_and_checks": ["DFT, from structures that the learned potential PET-MAD proposed. Each semilocal functional has its own relaxations, and any other method is a single point on those of r²SCAN+rVV10. A film is a bulk cell, strained from its own composition's stress-free polar phase. This phase takes its lowest orientation on that plane in r²SCAN+rVV10, while the polar one that it's set against isn't turned. The other methods mostly keep that orientation, which needn't be their lowest. The nearest checks against measurements follow, for r²SCAN+rVV10. The tetragonal phase's energy over the monoclinic's at 0 K, against the heats of that change in hot HfO2 and ZrO2: 28% too high on 2 values (mark 30%); the change is 98% off. This missed our marks. Whether the dopants with which one lab found a high remanent polarisation (Y, La, Sr, Ba, Nd, Sm and Er) favour polar over monoclinic HfO2, at 6.25%, more than those with a low one (Al, Ga, In, Mg, Co and Ni): 42 of 42 pairs go the right way. This met our marks. The order within either group wasn't tested. Which way HfO2's phases move with more Y, Sr, Ba, Mg or Ce, against experiment: 5 of 6 go the right way. This met our marks. The wrong one is Mg's."], "members": [{"member": "Hf0.5Zr0.5O2", "r²SCAN+rVV10": 91.8, "r²SCAN": 92.3, "PBEsol": 83.4, "LDA": 88.7, "HSE06": 99.0}, {"member": "HfO2", "note": "Its own record lists a doubt. The cell that is listed as the monoclinic phase is strongly distorted, and lies 29% of the way to another variant of itself.", "r²SCAN": 42.4, "PBEsol": 64.8, "LDA": 97.2, "HSE06": 25.4}, {"member": "ZrO2", "r²SCAN+rVV10": 85.2, "r²SCAN": 86.3, "PBEsol": 77.7, "LDA": 83.1, "HSE06": 92.5}]}, {"quantity": "the tetragonal (P4₂/nmc) phase's energy over that of the polar phase in the film's named orientation, in meV per formula unit", "methods_and_checks": ["DFT, from structures that the learned potential PET-MAD proposed. Each semilocal functional has its own relaxations, and any other method is a single point on those of r²SCAN+rVV10. A film is a bulk cell, strained from its own composition's stress-free polar phase. This phase takes its lowest orientation on that plane in r²SCAN+rVV10, while the polar one that it's set against isn't turned. The other methods mostly keep that orientation, which needn't be their lowest. The nearest checks against measurements follow, for r²SCAN+rVV10. The tetragonal phase's energy over the monoclinic's at 0 K, against the heats of that change in hot HfO2 and ZrO2: 28% too high on 2 values (mark 30%); the change is 98% off. This missed our marks. Whether the dopants with which one lab found a high remanent polarisation (Y, La, Sr, Ba, Nd, Sm and Er) favour polar over monoclinic HfO2, at 6.25%, more than those with a low one (Al, Ga, In, Mg, Co and Ni): 42 of 42 pairs go the right way. This met our marks. The order within either group wasn't tested. Which way HfO2's phases move with more Y, Sr, Ba, Mg or Ce, against experiment: 5 of 6 go the right way. This met our marks. The wrong one is Mg's."], "members": [{"member": "Hf0.5Zr0.5O2", "r²SCAN+rVV10": 55.2, "r²SCAN": 57.6, "PBEsol": 51.8, "LDA": 40.8, "HSE06": 55.6}, {"member": "HfO2", "r²SCAN+rVV10": 82.9, "r²SCAN": 84.2, "PBEsol": 76.8, "LDA": 70.1, "HSE06": 79.7}, {"member": "ZrO2", "r²SCAN+rVV10": 28.1, "r²SCAN": 31.5, "PBEsol": 27.2, "LDA": 11.9, "HSE06": 32.4}], "agreement": {"margin": 2.0, "all methods": {"on_each_member's_sign": {"agree": 3, "disagree": 0}, "on_each_pair's_order": {"agree": 3, "disagree": 0}}, "r²SCAN against r²SCAN+rVV10": {"on_each_member's_sign": {"agree": 3, "disagree": 0}, "on_each_pair's_order": {"agree": 3, "disagree": 0}, "mean_difference": 2.37, "mean_absolute_difference_as_percent_of_the_mean_size": 4.3, "mean_absolute_difference_in_changes_between_members_as_percent_of_their_mean_size": 3.8}, "PBEsol against r²SCAN+rVV10": {"on_each_member's_sign": {"agree": 3, "disagree": 0}, "on_each_pair's_order": {"agree": 3, "disagree": 0}, "mean_difference": -3.47, "mean_absolute_difference_as_percent_of_the_mean_size": 6.3, "mean_absolute_difference_in_changes_between_members_as_percent_of_their_mean_size": 9.5}, "LDA against r²SCAN+rVV10": {"on_each_member's_sign": {"agree": 3, "disagree": 0}, "on_each_pair's_order": {"agree": 3, "disagree": 0}, "mean_difference": -14.5, "mean_absolute_difference_as_percent_of_the_mean_size": 26.1, "mean_absolute_difference_in_changes_between_members_as_percent_of_their_mean_size": 6.2}, "HSE06 against r²SCAN+rVV10": {"on_each_member's_sign": {"agree": 3, "disagree": 0}, "on_each_pair's_order": {"agree": 3, "disagree": 0}, "mean_difference": 0.5, "mean_absolute_difference_as_percent_of_the_mean_size": 4.8, "mean_absolute_difference_in_changes_between_members_as_percent_of_their_mean_size": 13.7}}}, {"quantity": "the best-oriented polar phase's energy over that of the polar phase in the film's named orientation, in meV per formula unit", "methods_and_checks": ["DFT, from structures that the learned potential PET-MAD proposed. Each semilocal functional has its own relaxations, and any other method is a single point on those of r²SCAN+rVV10. A film is a bulk cell, strained from its own composition's stress-free polar phase. This phase takes its lowest orientation on that plane in r²SCAN+rVV10, while the polar one that it's set against isn't turned. The other methods mostly keep that orientation, which needn't be their lowest. The nearest checks against measurements follow, for r²SCAN+rVV10. The tetragonal phase's energy over the monoclinic's at 0 K, against the heats of that change in hot HfO2 and ZrO2: 28% too high on 2 values (mark 30%); the change is 98% off. This missed our marks. Whether the dopants with which one lab found a high remanent polarisation (Y, La, Sr, Ba, Nd, Sm and Er) favour polar over monoclinic HfO2, at 6.25%, more than those with a low one (Al, Ga, In, Mg, Co and Ni): 42 of 42 pairs go the right way. This met our marks. The order within either group wasn't tested. Which way HfO2's phases move with more Y, Sr, Ba, Mg or Ce, against experiment: 5 of 6 go the right way. This met our marks. The wrong one is Mg's."], "members": [{"member": "Hf0.5Zr0.5O2", "r²SCAN+rVV10": 0.0, "r²SCAN": 0.0, "PBEsol": 0.0, "LDA": 0.0, "HSE06": 0.0}, {"member": "HfO2", "r²SCAN+rVV10": 0.0, "r²SCAN": 0.0, "PBEsol": 0.0, "LDA": 0.0, "HSE06": 0.0}, {"member": "ZrO2", "r²SCAN+rVV10": 0.0, "r²SCAN": 0.0, "PBEsol": 0.0, "LDA": 0.0, "HSE06": 0.0}], "agreement": {"margin": 2.0, "all methods": {"on_each_member's_sign": {"agree": 0, "disagree": 0, "too_close_to_tell": 3}, "on_each_pair's_order": {"agree": 0, "disagree": 0, "too_close_to_tell": 3}}, "r²SCAN against r²SCAN+rVV10": {"on_each_member's_sign": {"agree": 0, "disagree": 0, "too_close_to_tell": 3}, "on_each_pair's_order": {"agree": 0, "disagree": 0, "too_close_to_tell": 3}, "mean_difference": 0.0, "mean_absolute_difference_as_percent_of_the_mean_size": null, "mean_absolute_difference_in_changes_between_members_as_percent_of_their_mean_size": null}, "PBEsol against r²SCAN+rVV10": {"on_each_member's_sign": {"agree": 0, "disagree": 0, "too_close_to_tell": 3}, "on_each_pair's_order": {"agree": 0, "disagree": 0, "too_close_to_tell": 3}, "mean_difference": 0.0, "mean_absolute_difference_as_percent_of_the_mean_size": null, "mean_absolute_difference_in_changes_between_members_as_percent_of_their_mean_size": null}, "LDA against r²SCAN+rVV10": {"on_each_member's_sign": {"agree": 0, "disagree": 0, "too_close_to_tell": 3}, "on_each_pair's_order": {"agree": 0, "disagree": 0, "too_close_to_tell": 3}, "mean_difference": 0.0, "mean_absolute_difference_as_percent_of_the_mean_size": null, "mean_absolute_difference_in_changes_between_members_as_percent_of_their_mean_size": null}, "HSE06 against r²SCAN+rVV10": {"on_each_member's_sign": {"agree": 0, "disagree": 0, "too_close_to_tell": 3}, "on_each_pair's_order": {"agree": 0, "disagree": 0, "too_close_to_tell": 3}, "mean_difference": 0.0, "mean_absolute_difference_as_percent_of_the_mean_size": null, "mean_absolute_difference_in_changes_between_members_as_percent_of_their_mean_size": null}}}, {"quantity": "the polar phase's gap, in eV", "methods_and_checks": ["DFT, from structures that the learned potential PET-MAD proposed. Each semilocal functional has its own relaxations, and any other method is a single point on those of r²SCAN+rVV10. A film is a bulk cell, strained from its own composition's stress-free polar phase. The gap counts a defect's level. The nearest checks against measurements follow. The HSE06 gap, against a film of Hf0.5Zr0.5O2: 6% too high on 1 value (mark 10%). This met our marks."], "members": [{"member": "Hf0.5Zr0.5O2", "r²SCAN+rVV10": 4.58, "r²SCAN": 4.58, "PBEsol": 4.03, "LDA": 4.06, "HSE06": 5.72}, {"member": "HfO2", "r²SCAN+rVV10": 4.97, "r²SCAN": 4.98, "PBEsol": 4.38, "LDA": 4.37, "HSE06": 6.14}, {"member": "ZrO2", "r²SCAN+rVV10": 4.4, "r²SCAN": 4.4, "PBEsol": 3.87, "LDA": 3.9, "HSE06": 5.52}], "agreement": {"margin": 0.03, "all methods": {"on_each_member's_sign": {"agree": 3, "disagree": 0}, "on_each_pair's_order": {"agree": 3, "disagree": 0}}, "r²SCAN against r²SCAN+rVV10": {"on_each_member's_sign": {"agree": 3, "disagree": 0}, "on_each_pair's_order": {"agree": 3, "disagree": 0}, "mean_difference": 0.00333, "mean_absolute_difference_as_percent_of_the_mean_size": 0.1, "mean_absolute_difference_in_changes_between_members_as_percent_of_their_mean_size": 1.8}, "PBEsol against r²SCAN+rVV10": {"on_each_member's_sign": {"agree": 3, "disagree": 0}, "on_each_pair's_order": {"agree": 3, "disagree": 0}, "mean_difference": -0.557, "mean_absolute_difference_as_percent_of_the_mean_size": 12.0, "mean_absolute_difference_in_changes_between_members_as_percent_of_their_mean_size": 10.5}, "LDA against r²SCAN+rVV10": {"on_each_member's_sign": {"agree": 3, "disagree": 0}, "on_each_pair's_order": {"agree": 3, "disagree": 0}, "mean_difference": -0.54, "mean_absolute_difference_as_percent_of_the_mean_size": 11.6, "mean_absolute_difference_in_changes_between_members_as_percent_of_their_mean_size": 17.5}, "HSE06 against r²SCAN+rVV10": {"on_each_member's_sign": {"agree": 3, "disagree": 0}, "on_each_pair's_order": {"agree": 3, "disagree": 0}, "mean_difference": 1.14, "mean_absolute_difference_as_percent_of_the_mean_size": 24.6, "mean_absolute_difference_in_changes_between_members_as_percent_of_their_mean_size": 8.8}}}, {"quantity": "the barrier to uniform reversal by the tetragonal structure, in meV per formula unit", "methods_and_checks": ["DFT, from structures that the learned potential PET-MAD proposed. Each semilocal functional has its own relaxations, and any other method is a single point on those of r²SCAN+rVV10. A film is a bulk cell, strained from its own composition's stress-free polar phase. A barrier is its top over the starting state, so it leaves out the larger climb from any lower structure on the way. Barriers have no measured values. The nearest checks against measurements follow, for r²SCAN+rVV10. The steepest slope of a uniform reversal's energy against its polarisation, on the route where it's least, against the coercive fields along c of (111) HfO2 films with Ce, Y or Zr: 7.7 times as large on 5 values (mark 50%). This missed our marks. Films switch by nuclei and moving walls."], "members": [{"member": "Hf0.5Zr0.5O2", "r²SCAN+rVV10": 63.6, "r²SCAN": 62.5, "PBEsol": 60.4, "LDA": 58.2, "HSE06": 61.1}, {"member": "HfO2", "r²SCAN+rVV10": 87.5, "r²SCAN": 86.4, "PBEsol": 81.5, "LDA": 80.8, "HSE06": 83.2}, {"member": "ZrO2", "r²SCAN+rVV10": 43.5, "r²SCAN": 42.0, "PBEsol": 42.7, "LDA": 40.2, "HSE06": 41.5}], "agreement": {"margin": 2.0, "all methods": {"on_each_member's_sign": {"agree": 3, "disagree": 0}, "on_each_pair's_order": {"agree": 3, "disagree": 0}}, "r²SCAN against r²SCAN+rVV10": {"on_each_member's_sign": {"agree": 3, "disagree": 0}, "on_each_pair's_order": {"agree": 3, "disagree": 0}, "mean_difference": -1.23, "mean_absolute_difference_as_percent_of_the_mean_size": 1.9, "mean_absolute_difference_in_changes_between_members_as_percent_of_their_mean_size": 0.9}, "PBEsol against r²SCAN+rVV10": {"on_each_member's_sign": {"agree": 3, "disagree": 0}, "on_each_pair's_order": {"agree": 3, "disagree": 0}, "mean_difference": -3.33, "mean_absolute_difference_as_percent_of_the_mean_size": 5.1, "mean_absolute_difference_in_changes_between_members_as_percent_of_their_mean_size": 11.8}, "LDA against r²SCAN+rVV10": {"on_each_member's_sign": {"agree": 3, "disagree": 0}, "on_each_pair's_order": {"agree": 3, "disagree": 0}, "mean_difference": -5.13, "mean_absolute_difference_as_percent_of_the_mean_size": 7.9, "mean_absolute_difference_in_changes_between_members_as_percent_of_their_mean_size": 7.7}, "HSE06 against r²SCAN+rVV10": {"on_each_member's_sign": {"agree": 3, "disagree": 0}, "on_each_pair's_order": {"agree": 3, "disagree": 0}, "mean_difference": -2.93, "mean_absolute_difference_as_percent_of_the_mean_size": 4.5, "mean_absolute_difference_in_changes_between_members_as_percent_of_their_mean_size": 5.2}}}, {"quantity": "the barrier to uniform reversal across the cation planes, in meV per formula unit", "methods_and_checks": ["DFT, from structures that the learned potential PET-MAD proposed. Each semilocal functional has its own relaxations, and any other method is a single point on those of r²SCAN+rVV10. A film is a bulk cell, strained from its own composition's stress-free polar phase. A barrier is its top over the starting state, so it leaves out the larger climb from any lower structure on the way. Barriers have no measured values. The nearest checks against measurements follow, for r²SCAN+rVV10. The steepest slope of a uniform reversal's energy against its polarisation, on the route where it's least, against the coercive fields along c of (111) HfO2 films with Ce, Y or Zr: 7.7 times as large on 5 values (mark 50%). This missed our marks. Films switch by nuclei and moving walls."], "members": [{"member": "Hf0.5Zr0.5O2", "r²SCAN+rVV10": 153.9, "r²SCAN": 167.3, "PBEsol": 157.8, "LDA": 154.7, "HSE06": 185.2}, {"member": "HfO2", "r²SCAN+rVV10": 173.2, "r²SCAN": 187.1, "PBEsol": 175.6, "LDA": 172.4, "HSE06": 201.1}, {"member": "ZrO2", "r²SCAN+rVV10": 135.2, "r²SCAN": 148.4, "PBEsol": 140.6, "LDA": 137.5, "HSE06": 170.3}], "agreement": {"margin": 2.0, "all methods": {"on_each_member's_sign": {"agree": 3, "disagree": 0}, "on_each_pair's_order": {"agree": 3, "disagree": 0}}, "r²SCAN against r²SCAN+rVV10": {"on_each_member's_sign": {"agree": 3, "disagree": 0}, "on_each_pair's_order": {"agree": 3, "disagree": 0}, "mean_difference": 13.5, "mean_absolute_difference_as_percent_of_the_mean_size": 8.8, "mean_absolute_difference_in_changes_between_members_as_percent_of_their_mean_size": 1.8}, "PBEsol against r²SCAN+rVV10": {"on_each_member's_sign": {"agree": 3, "disagree": 0}, "on_each_pair's_order": {"agree": 3, "disagree": 0}, "mean_difference": 3.9, "mean_absolute_difference_as_percent_of_the_mean_size": 2.5, "mean_absolute_difference_in_changes_between_members_as_percent_of_their_mean_size": 7.9}, "LDA against r²SCAN+rVV10": {"on_each_member's_sign": {"agree": 3, "disagree": 0}, "on_each_pair's_order": {"agree": 3, "disagree": 0}, "mean_difference": 0.767, "mean_absolute_difference_as_percent_of_the_mean_size": 0.8, "mean_absolute_difference_in_changes_between_members_as_percent_of_their_mean_size": 8.2}, "HSE06 against r²SCAN+rVV10": {"on_each_member's_sign": {"agree": 3, "disagree": 0}, "on_each_pair's_order": {"agree": 3, "disagree": 0}, "mean_difference": 31.4, "mean_absolute_difference_as_percent_of_the_mean_size": 20.4, "mean_absolute_difference_in_changes_between_members_as_percent_of_their_mean_size": 18.9}}}, {"quantity": "the barrier on the lowest free path found, in meV per formula unit", "methods_and_checks": ["DFT, from structures that the learned potential PET-MAD proposed. Each semilocal functional has its own relaxations, and any other method is a single point on those of r²SCAN+rVV10. A film is a bulk cell, strained from its own composition's stress-free polar phase. A barrier is its top over the starting state, so it leaves out the larger climb from any lower structure on the way. On a free path the rows of atoms needn't reverse in step, so its barrier depends on the cell's size. The main method is r²SCAN+rVV10. The other methods have only the saddle that is highest in the main one. Barriers have no measured values. The nearest checks against measurements follow, for r²SCAN+rVV10. The steepest slope of a uniform reversal's energy against its polarisation, on the route where it's least, against the coercive fields along c of (111) HfO2 films with Ce, Y or Zr: 7.7 times as large on 5 values (mark 50%). This missed our marks. Films switch by nuclei and moving walls."], "members": [{"member": "Hf0.5Zr0.5O2", "r²SCAN+rVV10": 57.3, "PBEsol": 56.6, "LDA": 56.3}, {"member": "HfO2", "r²SCAN+rVV10": 61.2, "PBEsol": 60.0, "LDA": 59.8}, {"member": "ZrO2", "note": "Its rows are in step at its top.", "r²SCAN+rVV10": 43.5, "r²SCAN": 42.0, "PBEsol": 42.7, "LDA": 39.7, "HSE06": 41.3}]}, {"quantity": "the polarisation that reverses by the tetragonal structure, in μC/cm²", "methods_and_checks": ["DFT, from structures that the learned potential PET-MAD proposed. Each semilocal functional has its own relaxations, and any other method is a single point on those of r²SCAN+rVV10. A film is a bulk cell, strained from its own composition's stress-free polar phase. The nearest checks against measurements follow, for r²SCAN+rVV10. The polarisation by the tetragonal route, against spontaneous ones inferred from Y-doped HfO2 films: 12% off on 3 values (mark 20%). This met our marks. That polarisation, against √3 times the remanent one of (111) HfO2 films with Ce, Y or Zr: 2.1 times as large on 5 values (mark 20%); the changes are 46% off; 2 of 2 go the right way. This missed our marks. A remanent value counts only the part of a film that is polar and switches."], "members": [{"member": "Hf0.5Zr0.5O2", "r²SCAN+rVV10": 53.9, "r²SCAN": 52.0, "PBEsol": 54.5, "LDA": 56.7}, {"member": "HfO2", "r²SCAN+rVV10": 54.0, "r²SCAN": 52.1, "PBEsol": 54.4, "LDA": 56.8}, {"member": "ZrO2", "r²SCAN+rVV10": 53.8, "r²SCAN": 51.7, "PBEsol": 54.5, "LDA": 56.4}], "agreement": {"margin": 0.3, "all methods": {"on_each_member's_sign": {"agree": 3, "disagree": 0}, "on_each_pair's_order": {"agree": 0, "disagree": 0, "too_close_to_tell": 3}}, "r²SCAN against r²SCAN+rVV10": {"on_each_member's_sign": {"agree": 3, "disagree": 0}, "on_each_pair's_order": {"agree": 0, "disagree": 0, "too_close_to_tell": 3}, "mean_difference": -1.97, "mean_absolute_difference_as_percent_of_the_mean_size": 3.6, "mean_absolute_difference_in_changes_between_members_as_percent_of_their_mean_size": null}, "PBEsol against r²SCAN+rVV10": {"on_each_member's_sign": {"agree": 3, "disagree": 0}, "on_each_pair's_order": {"agree": 0, "disagree": 0, "too_close_to_tell": 3}, "mean_difference": 0.567, "mean_absolute_difference_as_percent_of_the_mean_size": 1.1, "mean_absolute_difference_in_changes_between_members_as_percent_of_their_mean_size": null}, "LDA against r²SCAN+rVV10": {"on_each_member's_sign": {"agree": 3, "disagree": 0}, "on_each_pair's_order": {"agree": 0, "disagree": 0, "too_close_to_tell": 3}, "mean_difference": 2.73, "mean_absolute_difference_as_percent_of_the_mean_size": 5.1, "mean_absolute_difference_in_changes_between_members_as_percent_of_their_mean_size": null}}}, {"quantity": "the polarisation that reverses across the cation planes, in μC/cm²", "methods_and_checks": ["DFT, from structures that the learned potential PET-MAD proposed. Each semilocal functional has its own relaxations, and any other method is a single point on those of r²SCAN+rVV10. A film is a bulk cell, strained from its own composition's stress-free polar phase. The nearest checks against measurements follow, for r²SCAN+rVV10. The polarisation by the tetragonal route, against spontaneous ones inferred from Y-doped HfO2 films: 12% off on 3 values (mark 20%). This met our marks. That polarisation, against √3 times the remanent one of (111) HfO2 films with Ce, Y or Zr: 2.1 times as large on 5 values (mark 20%); the changes are 46% off; 2 of 2 go the right way. This missed our marks. A remanent value counts only the part of a film that is polar and switches."], "members": [{"member": "Hf0.5Zr0.5O2", "r²SCAN": 68.5, "PBEsol": 66.9, "LDA": 66.8}, {"member": "HfO2", "r²SCAN+rVV10": 68.1, "r²SCAN": 69.3, "PBEsol": 67.7, "LDA": 67.4}, {"member": "ZrO2", "r²SCAN+rVV10": 66.4, "r²SCAN": 67.8, "PBEsol": 66.2, "LDA": 66.1}]}]}